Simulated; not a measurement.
{"formula": "La4O4ICl3", "space_group": "P4mm", "property": "band gap", "method": {"name": "HSE06, without phonons or spin–orbit coupling, but for the values that name the coupling", "program": "dft", "known_error": "In our tests on crystals other than halides to which it gave 4 to 6 eV, HSE06 missed 14 measured band gaps by 0.4 eV on average, nearly always too narrow, and 28 edges of absorption by as much, either way."}, "notes": ["The change that spin–orbit coupling makes to the gap is from HSE06 made self-consistent with it."], "caution": "The crystal's structure or ground state is in some doubt; see the notes after the results.", "structure": {"cell": {"a": 4.109, "c": 14.913}, "sites": [["La", "1a", 0, 0, 0], ["La", "1a", 0, 0, 0.4616], ["La", "1b", 0.5, 0.5, 0.162], ["La", "1b", 0.5, 0.5, 0.6236], ["O", "2c", 0.5, 0, 0.0826], ["O", "2c", 0.5, 0, 0.5443], ["I", "1a", 0, 0, 0.7499], ["Cl", "1a", 0, 0, 0.2542], ["Cl", "1b", 0.5, 0.5, 0.3753], ["Cl", "1b", 0.5, 0.5, 0.9127]], "relaxed_in": "r²SCAN+rVV10", "starting_structure": "a calculated one, made by putting other elements into a structure from the Materials Project or the Crystallography Open Database and relaxing it with the learned potential PET-OMat"}, "values": {"band_gap_eV": 4.82, "gap_type": "direct", "valence_top_at": "Γ", "conduction_bottom_at": "Γ", "least_direct_gap_eV": 4.82, "band_gap_with_spin_orbit_eV": 4.49, "least_direct_gap_with_spin_orbit_eV": 4.49}, "ground_state": {"method": "r²SCAN+rVV10", "program": "dft", "energy_above_hull_meV_per_atom": 12, "band_gap_eV": 3.89, "band_gap_with_spin_orbit_eV": 3.6, "magnetic_order": "none"}, "notes_on_the_results": {"notes": ["The remaining notes are on the crystal's structure and ground state.", "The crystal's strongest bonds, judged by their lengths, formed layers before its relaxation, and now form a three-dimensional network."]}, "run_times": {"this_property": ["HSE06 single point with band energies (12 atoms, 36 k-points, bands at 2 k-points): 11 s on 16 vCPUs (AMD EPYC).", "HSE06 single point (12 atoms, 16 k-points): 12 s on 16 vCPUs (Intel Xeon).", "HSE06+SOC single point (12 atoms, 16 k-points): 31 s on 16 vCPUs (AMD EPYC).", "Together these used 14 vCPU-minutes."]}}